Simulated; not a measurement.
{"formula": "KAuH", "space_group": "C2/m", "property": "refractive index and optical absorption", "method": {"name": "r²SCAN by independent particles, moved to HSE06's gap, without excitons, local fields, phonons or spin–orbit coupling", "program": "dft", "known_error": "In our tests on 54 crystals with direct gaps over 1.2 eV, it missed the refractive index measured below the gap by 3% on average, while Abbe numbers were about a quarter too high, and absorption near the edge was often only half the measured."}, "notes": ["If p, d or f levels of Au form a band edge, spin–orbit coupling mixes them, which can brighten a weak or forbidden transition, though not one that parity forbids, and can shrink the spread between polarisations.", "The onsets share the error of HSE06's gap. In our tests on 150 semiconductors to which it gave 1 to 4 eV, HSE06 missed the measured gap by 0.3 eV on average, and was up to about 1 eV too narrow in ionic ones.", "Coordinates of k are in the reciprocal axes of the conventional cell."], "caution": "Some of these results are doubtful; see the notes after them.", "structure": {"cell": {"a": 13.034, "b": 4.376, "c": 5.055, "beta": 90.39}, "sites": [["K", "4i", 0.1337, 0, 0.2871], ["Au", "4i", 0.4291, 0, 0.1828], ["H", "4i", 0.3344, 0, 0.4077]], "relaxed_in": "r²SCAN", "starting_structure": "a calculated one from the Alexandria database"}, "values": {"refractive_index_at_long_wavelengths": 2.15, "electronic_permittivity": 4.61, "refractive_index_at_589_nm": 2.27, "refractive_index_at_589_nm_by_polarisation": {"along b": 2.1, "at 32° from a": 2.14, "at 31° from c": 2.54}, "birefringence_at_long_wavelengths": 0.346, "birefringence_at_589_nm": 0.439, "abbe_number": null, "onset_of_direct_absorption_at_1_per_μm_eV": 1.66, "onset_above_band_gap_eV": 0.26, "onset_of_direct_absorption_at_10_per_μm_eV": 3.58, "direct_absorption_at_589_nm_per_μm": 2.8, "efficiency_of_an_ideal_solar_cell_0.5_μm_thick_by_direct_absorption_percent": 22.7}, "ground_state": {"method": "r²SCAN", "program": "dft", "energy_above_hull_meV_per_atom": 32, "magnetic_order": "none"}, "notes_on_the_results": {"notes": ["Every transition is moved up by 0.34 eV, which makes the least direct gap 1.65 eV, as in HSE06. The band gap in HSE06 is 1.40 eV, and without phonons nothing is absorbed between the two.", "The transition across r²SCAN's least direct gap, at the zone-boundary point k = (0.5, 0.5, 0), is weak: its Kane energy 2|p|²/m is 0.45 eV, as a mean over polarisations. The first transition at that point whose mean Kane energy is 1 eV or more lies 2.06 eV higher.", "Some polarisation reaches 1 per μm at 1.65 eV, and at 2.62 eV all of them do, a spread of 0.97 eV. The first polarisation lies at 20° from a and the last at 41° from a, 61° apart.", "Up to 9 eV, the mean ε₂, smoothed by 0.1 eV, has peaks of 0.68 at 1.9 eV, 1.1 at 2.9 eV, 9.8 at 4.7 eV and 2.4 at 7.1 eV.", "Light of 589 nm lies above the direct gap, so the index there is the real part of a complex one, which we haven't tested and which can change fast with the wavelength. The mean index rises by 0.0942 from 656 to 486 nm, for an Abbe number of 13.5, which doesn't count, since the crystal absorbs at or near those wavelengths.", "Sunlight (AM1.5G) offers 32.7 mA/cm² above the band gap of 1.40 eV, of which a film 500 nm thick on a mirror, with no reflection at its front, absorbs 22.5 by direct transitions. With only the radiative loss of a perfect absorber with that gap, a film's efficiency would be 22.7%.", "Spin–orbit coupling, which is left out, widens the least direct gap by 0.06 eV, and may move the onsets by as much.", "The remaining notes are on the crystal's structure and ground state.", "At its size, the gap in r²SCAN is typically 20 to 40% too narrow, by our tests, and can be under half the real one."]}, "run_times": {"this_property": ["HSE06 single point with band energies (6 atoms, 96 k-points, bands at 1 k-point): 9 s on 16 vCPUs (Intel Xeon).", "r²SCAN single point with independent-particle optics (6 atoms, 120 k-points, 57 bands, k·p interpolation between the k-points): 40 s on 4 vCPUs (Intel Xeon).", "r²SCAN single point with independent-particle optics (6 atoms, 120 k-points, 1 k-point for the optics, 10 empty bands): 10 s on 4 vCPUs (Intel Xeon).", "Together these used 5.7 vCPU-minutes."]}}